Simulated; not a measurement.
{"formula": "Cu3RuO6", "space_group": "R-3", "property": "Bader charges", "method": {"name": "r²SCAN+U (U = 3 eV on Cu), with Bader's analysis of the density", "program": "our DFT code", "known_error": "In our tests on over 100 crystals, our DFT code's and VASP's mean charges of an element differed by 0.01 e in the median, and by about 0.3 e at most, in perchlorates, where our DFT code's match a calculation with all the electrons."}, "notes": ["Sites are numbered by element in the order of the structure's list, and are given only where an element's atoms differ by 0.05 e or more.", "A Bader charge is not an oxidation state: in a salt it's usually smaller, and in an alloy it also counts how the atoms share the space.", "Our own script averages the atoms' charges, and gives any maximum of the density on a bond between two like atoms of a non-metal or metalloid to those atoms.", "Electrons between the atoms, as in an electride, count as an atom's unless the density has a maximum there.", "The remaining notes are on the crystal's structure and ground state.", "r²SCAN+U can choose the wrong magnetic order, or give one to a crystal that really has none."], "caution": "The crystal's structure or ground state is in some doubt; see the notes after the results.", "structure": {"cell": {"a": 8.759, "c": 9.282}, "sites": [["Cu", "18f", 0.0319, 0.2858, 0.2017], ["Ru", "3a", 0, 0, 0], ["Ru", "3b", 0, 0, 0.5], ["O", "18f", 0.0118, 0.8215, 0.61], ["O", "18f", 0.0196, 0.8334, 0.123]], "relaxed_in": "r²SCAN+U (U = 3 eV on Cu)", "starting_structure": "a calculated one from the Alexandria database"}, "values": {"mean_charges_e": {"Cu": 1.25, "Ru": 2.21, "O": -0.99}, "charges_of_unlike_sites_e": {"Ru1": 2.18, "Ru2": 2.24}, "mean_basin_volumes_Å3": {"Cu": 9.3, "Ru": 9.3, "O": 10.9}}, "ground_state": {"method": "r²SCAN+U", "program": "our DFT code", "energy_above_hull_meV_per_atom": 85, "magnetic_order": "ferrimagnetic"}, "notes_on_the_results": {"notes": ["The remaining notes are on the crystal's structure and ground state.", "The crystal comes out as a metal with its U, which suits insulators: a U favours moments, and an order of charges or orbitals that would open a gap can be missed.", "The ground state leaves out spin–orbit coupling, which is strong on Ru, and can change or remove the moments, and with them the order and any gap."]}, "run_times": {"this_property": ["Our DFT code, r²SCAN+U single point with Bader charges (20 atoms, 540 k-points, spin-polarised): 80 s on 16 vCPUs (AMD EPYC)."]}}